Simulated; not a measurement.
{"formula": "La4Si2O7S3", "space_group": "I4_1/amd", "property": "point defect", "of": {"defect": "P on Si's site"}, "method": {"name": "DD-RSH-CAM supercell at one k-point, with the atoms held where r²SCAN left them after a search in PBEsol, and corrected for its size", "program": "VASP 6.6.1, with our DFT code for the band gap and the permittivities, and pydefect 0.10.1 for the correction", "known_error": "Seventeen donors' levels were 0.19 eV from measured ones on average, but the six deeper than 0.1 eV were 0.4 off and the worst 1.7."}, "notes": ["Charges from +1 to −1 were calculated, in a supercell of 64 atoms whose images lie 11.2 Å apart. There, at one mean-value k-point, away from Γ, VASP relaxed eleven defect structures with PBEsol, and then, with r²SCAN, the best at each charge that the defect held. A relaxation stops, often at its first step in the second functional, once it is predicted to gain under 4 meV more in the first or 8 meV in the second, and that gain is counted. One that runs out of steps may have up to 50 meV left. The size correction (after Kumagai and Oba) uses a static permittivity of 17.3 to 18.4 by axis.", "Only the nearest neighbours are listed, so longer bonds may be left out.", "In our tests on nine oxides of Zn, Cd or main-group metals, DD-RSH-CAM's gap was always wider than the measured one, by 0.7 eV on average. So this gap may be too wide, and levels may lie nearer one edge or both than is given.", "The remaining notes are on the crystal's structure and ground state.", "The gap in r²SCAN is typically 20 to 30% too narrow, by our tests."], "caution": "Some of these results are doubtful; see the notes after them.", "structure": {"origin_choice": 2, "cell": {"a": 12.159, "c": 14.443}, "sites": [["La", "16g", 0.1709, 0.4209, 0.875], ["La", "16h", 0, 0.0124, 0.3424], ["Si", "16h", 0, 0.1266, 0.0977], ["O", "8e", 0, 0.25, 0.1435], ["O", "16h", 0, 0.0264, 0.1742], ["O", "32i", 0.1164, 0.11, 0.044], ["S", "4a", 0, 0.75, 0.125], ["S", "4b", 0, 0.25, 0.375], ["S", "16f", 0.3506, 0, 0]], "relaxed_in": "r²SCAN", "starting_structure": "a measured one from the Crystallography Open Database"}, "values": {"host_band_gap_eV": 4.43, "stable_charges": null, "transition_levels": [{"charges": "+1/-1", "above_valence_band_eV": null, "below_conduction_band_eV": null}]}, "ground_state": {"method": "r²SCAN", "program": "our DFT code", "energy_above_hull_meV_per_atom": 0, "magnetic_order": "none"}, "notes_on_the_results": {"notes": ["VASP then ran DD-RSH-CAM on two of the defect's structures and on the perfect cell, with the atoms held. Those are the states that were stable in r²SCAN or might become so, and the hybrid hasn't tested any other charge. The valence-band top is the perfect cell's highest level, moved by r²SCAN's step from its k-point to the true top, and the gap of 4.4 eV is DD-RSH-CAM's by our DFT code. DD-RSH-CAM's share of exact exchange falls from 100% at short range to 21% at long range, which is the inverse of the crystal's electronic permittivity, and is half way between at 0.4 Å.", "As the Fermi level rises through the gap, the defect's charge seems to go from +1 to −1. (+1/−1) isn't settled: at a charge of 0, the search for a trapped electron found only one that has at most a quarter of its orbital on any one atom, and whose depth this method can't give. Such a carrier can still be a small polaron that one atom shares with its neighbours. By r²SCAN or r²SCAN+rVV10, with the self-interaction taken out, most that we examined had over two thirds of their orbital on seven atoms. Whatever that state's energy, the charges +1 and −1 cross 3.78 eV above the valence-band top and 0.66 eV below the conduction-band bottom, so the donor level is at least that deep. The charge of −1 may not be stable at all, since the state at a charge of 0 may lie lower.", "Counting from the valence-band top, the study from r²SCAN's energies, in HSE06's gap of 3.7 eV, has (+1/−1) unsettled at 3.05 eV.", "At a charge of +1, it has 4 O at 1.53 to 1.56 Å, where Si had 4 O at 1.63 Å. At a charge of −1, it has 3 O at 1.59 to 1.65 Å, where Si had 4 O at 1.63 Å (of which 1 O is now 3.30 Å away), and lies 1.2 Å off the site.", "At a charge of −1, DD-RSH-CAM leaves a force of 1.1 eV/Å, net of any in the perfect cell, on an atom, so that state might gain up to some tenths of an eV by relaxing.", "Much of the conduction-band bottom lies on La, whose 4f levels r²SCAN misplaces, so the defect's levels are less sure than usual."]}, "run_times": {"this_property": ["Our DFT code, r²SCAN DFPT permittivity and Born charges with their ground state (64 atoms, 16 k-points, further k-points of its own for the field's response): 81 s on 16 vCPUs (AMD EPYC).", "Our DFT code, RPA@r²SCAN dielectric matrix at one q-point with its ground state (64 atoms, 1 k-point, 4,454 empty bands, 100 eV screening cutoff): 14 min on 16 vCPUs (Intel Xeon).", "Our DFT code, DD-RSH-CAM single point (64 atoms, 2×2×2 k-mesh): 6.0 min on 32 vCPUs (Intel Xeon).", "Our DFT code, DD-RSH-CAM's screened stand-in single point with band energies (64 atoms, 2×2×2 k-mesh, bands at 1 k-point): 9.5 min on 32 vCPUs (Intel Xeon).", "Our DFT code, r²SCAN single point (64 atoms, 2×2×2 k-mesh): 18 s on 4 vCPUs (AMD EPYC 9R45).", "Our DFT code, HSE06 single point with band energies (64 atoms, 2×2×2 k-mesh, bands at 1 k-point): 7.5 min on 32 vCPUs (Intel Xeon).", "Our DFT code, r²SCAN single point with band energies (64 atoms, 16 k-points, bands at 4 k-points): 15 s on 16 vCPUs (Intel Xeon).", "Our DFT code, r²SCAN DFPT Γ-point phonons, permittivity and Born charges with their ground state (64 atoms, 16 k-points, further k-points of its own for the field's response): 5.3 min on 16 vCPUs (AMD EPYC).", "pydefect, finite-size charge corrections, 22 runs: 2 to 3 s each on 4 vCPUs, summing to 57 s.", "Its runs, timed or not, include those on the perfect crystal, and the semilocal search for the defect's structures."]}}